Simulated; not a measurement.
{"formula": "GdCd", "space_group": "Pm-3m", "property": "Mössbauer parameters", "of": {"nucleus": "155Gd"}, "method": {"name": "r²SCAN", "program": "dft", "known_error": "In our tests its isomer shifts missed 17 measured ones by 0.02 mm/s on average, of a range of 0.7."}, "notes": ["The parameters are for atoms at rest. Velocities are for the γ ray of 86.5 keV.", "The isomer shift is against a source in SmPd₃, from the density at the nucleus by a straight line that is fitted to the measured shifts of 17 sites. Thirteen of those sites are in closely related silicides, and none is in an oxide.", "The remaining notes are on the crystal's structure and ground state.", "r²SCAN can choose the wrong magnetic order in a metal."], "values": {"sites": {"Gd": {"isomer_shift_mm_per_s": 0.33, "quadrupole_coupling_mm_per_s": 0}}}, "structure": {"cell": {"a": 3.758}, "sites": [["Gd", "1a", 0, 0, 0], ["Cd", "1b", 0.5, 0.5, 0.5]], "relaxed_in": "r²SCAN", "starting_structure": "a calculated one from the Materials Project"}, "ground_state": {"method": "r²SCAN", "program": "dft", "energy_above_hull_meV_per_atom": 0, "magnetic_order": "ferromagnetic"}, "notes_on_the_results": {"notes": ["No hyperfine field is given, since in our tests at Eu and Gd its contact part was 3 to 8 times the whole measured field."]}, "run_times": {"this_property": ["r²SCAN single point with electric field gradients, 2 runs (2 atoms, spin-polarised): 34 s (8,788 k-points) and 59 s (19,652 k-points) on 4 vCPUs (AMD EPYC)."]}}